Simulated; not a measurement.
{"formula": "NdBr2F", "space_group": "R3m", "property": "refractive index and optical absorption", "method": {"name": "r²SCAN+rVV10 by independent particles, moved to HSE06's gap, without excitons, local fields, phonons or spin–orbit coupling", "program": "our DFT code", "known_error": "We have no test with 4f electrons held in the core, and in our tests on 54 other crystals with direct gaps over 1.2 eV, it missed the refractive index measured below the gap by 3% on average."}, "notes": ["Local fields would lower the index and the absorption most for light polarised perpendicular to its layers. In our tests on four layered semiconductors, that index less the one within the layers was 0.2 to 0.6 too high, so a large birefringence may be half the real one, and a small one many times too small or of the wrong sign. The 4f electrons of Nd are held in the core, so every transition from or to them is missing, and the real crystal can absorb light below these onsets.", "The onsets rest on HSE06's gap, which is too narrow in such halides, and leave out excitons, which lower a real edge and so take back part of that error. In our tests on five, that gap lay from 1.5 eV under the measured edge of absorption to 0.3 above it.", "The remaining notes are on the crystal's structure and ground state.", "Nd is calculated as trivalent, with its 4f electrons held in the core, so their moment and levels are left out. Its PAW file is pslibrary's, regenerated with an added f projector that was set by agreement with VASP.", "The gap in r²SCAN+rVV10 is usually too narrow, but the 4f levels that are left out, above all Pr's and Tb's, can really lie inside a wide gap, and make the real one narrower still."], "structure": {"cell": {"a": 4.109, "c": 21.02}, "sites": [["Nd", "3a", 0, 0, 0], ["Br", "3a", 0, 0, 0.2405], ["Br", "3a", 0, 0, 0.4262], ["F", "3a", 0, 0, 0.6666]], "relaxed_in": "r²SCAN+rVV10", "starting_structure": "a calculated one from the Alexandria database"}, "values": {"refractive_index_at_long_wavelengths": 1.9, "electronic_permittivity": 3.6, "refractive_index_at_589_nm": 1.94, "refractive_index_at_589_nm_by_polarisation": {"across c": 1.94, "along c": 1.93}, "birefringence_at_long_wavelengths": 0.011, "birefringence_at_589_nm": 0.012, "abbe_number": 32, "onset_of_direct_absorption_at_1_per_μm_eV": 5.12, "onset_above_band_gap_eV": 0.36, "onset_of_direct_absorption_at_10_per_μm_eV": 6.11, "direct_absorption_at_589_nm_per_μm": 0, "efficiency_of_an_ideal_solar_cell_0.5_μm_thick_by_direct_absorption_percent": 0.0}, "ground_state": {"method": "r²SCAN+rVV10", "program": "our DFT code", "energy_above_hull_meV_per_atom": 0, "magnetic_order_without_4f_moments": "none"}, "notes_on_the_results": {"notes": ["Every transition is moved up by 0.71 eV, which makes the least direct gap 4.92 eV, as in HSE06. The band gap in HSE06 is 4.76 eV, and without phonons nothing is absorbed between the two.", "The transition across r²SCAN+rVV10's least direct gap, at Γ, is weak: its Kane energy 2|p|²/m is 0.30 eV, as a mean over polarisations (0.00 across c and 0.91 along c). The first transition at that point whose mean Kane energy is 1 eV or more lies 0.26 eV higher.", "Some polarisation reaches 1 per μm at 4.99 eV, and at 5.13 eV all of them do, a spread of 0.13 eV. By axis, it is first reached at 5.13 eV across c and 4.99 eV along c.", "Up to 12 eV, the mean ε₂, smoothed by 0.1 eV, has peaks of 8.6 at 7.4 eV and 3.2 at 10.4 eV.", "The remaining notes are on the crystal's structure and ground state.", "The crystal's relaxation began in space group Cm with 4 atoms in the primitive cell, and ended within 0.03 Å of the higher symmetry of space group R3m."]}, "run_times": {"this_property": ["Our DFT code, HSE06 single point with band energies (4 atoms, 64 k-points, bands at 2 k-points): 46 s on 16 vCPUs (Intel Xeon).", "Our DFT code, r²SCAN+rVV10 single point with independent-particle optics (4 atoms, 192 k-points, 48-point k-mesh for the optics, 41 bands, k·p interpolation between the k-points): 43 s on 4 vCPUs (Intel Xeon).", "Our DFT code, r²SCAN+rVV10 single point with independent-particle optics (4 atoms, 192 k-points, 1 k-point for the optics, 16 empty bands): 28 s on 4 vCPUs (Intel Xeon).", "Together these used 17 vCPU-minutes."]}}